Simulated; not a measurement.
{"formula": "Cu3Au8In2", "space_group": "Cmmm", "property": "orbital make-up of the electronic states", "method": {"name": "r²SCAN, with Löwdin's projections of the states", "program": "our DFT code", "known_error": "In our tests on 61 crystals, our DFT code and VASP agreed within 0.05 eV on a centre and 1 point on a share nine times in ten, but another choice of orbitals often changes a share by 10 to 60% of itself, and typically moves a centre by 0.1 eV, or by 0.3 for an early metal's d and 0.7 for a metal's p."}, "notes": ["Our DFT code projects the states on free atoms' orbitals, made orthogonal by Löwdin's method, and our own script averages over energy, so counts and shares are approximate.", "A shell's centre is the mean energy of the middle 80% of its filled states, over all its element's atoms, and its marks are the means around their 10% and 90% points. Its count includes its share of the bonds, so a formally empty shell has one too.", "Energies are from the Fermi level, and states are counted down to −12 eV, or −17 for In 5s and In 5p. A shell may have gaps between its marks, so its centre is a mean and needn't be a level. Weight in a distant band can pull a mark far out, and the centre too.", "Densities of states are of both spins, and are converged to about 5%, except beside narrow peaks and in dips. Those at the Fermi level are averaged over about 0.1 eV, so beside a steep edge they take in its tail.", "These states are calculated without spin–orbit coupling, which would split Au 5d and In 5p."], "caution": "Some of these results are doubtful; see the notes after them.", "values": {"filled_shells": {"Cu 3d": {"electrons_per_atom": 9.8, "centre_eV": -2.54, "lower_mark_eV": -4.6, "upper_mark_eV": -1.8}, "Au 5d": {"electrons_per_atom": 9.7, "centre_eV": -4.79, "lower_mark_eV": -6.5, "upper_mark_eV": -2.8}, "In 5s": {"electrons_per_atom": 1.4, "centre_eV": -5.56, "lower_mark_eV": -8.5, "upper_mark_eV": -1.1}, "In 5p": {"electrons_per_atom": 2.1, "centre_eV": -3.78, "lower_mark_eV": -7.3, "upper_mark_eV": -0.5}}, "states_at_the_fermi_level_per_eV_per_atom": 0.31, "mean_states_per_eV_per_atom_in_ranges_from_the_fermi_level": {"−1.5 to 0 eV": 0.31, "−0.3 to 0 eV": 0.27, "0 to 0.3 eV": 0.33, "0 to 1.5 eV": 0.32}, "shares_at_the_fermi_level_percent": {"In 5p": 27, "Au 5d": 18, "Cu 3d": 7, "In 5s": 5, "the rest": 44}, "states_at_the_fermi_level_per_eV_per_atom_of_its_element": {"Cu 3d": 0.089, "Au 5d": 0.089, "In 5s": 0.097, "In 5p": 0.54}}, "structure": {"cell": {"a": 7.937, "b": 15.603, "c": 3.893}, "sites": [["Cu", "2a", 0, 0, 0], ["Cu", "4h", 0.2361, 0, 0.5], ["Au", "4j", 0, 0.1226, 0.5], ["Au", "4j", 0, 0.3953, 0.5], ["Au", "8p", 0.247, 0.3839, 0], ["In", "4i", 0, 0.2545, 0]], "relaxed_in": "r²SCAN", "starting_structure": "a calculated one from the Alexandria database"}, "ground_state": {"method": "r²SCAN", "program": "our DFT code", "energy_above_hull_meV_per_atom": 52, "magnetic_order": "none"}, "notes_on_the_results": {"notes": ["Within 1.5 eV of the Fermi level the density of states, per eV and atom and averaged over about 0.1 eV, is highest (0.44) at the lower end of that range. Within 1.5 eV of the Fermi level it is lowest (0.25) at −0.30 eV.", "The rest of the states lies in shells that aren't named, such as most elements' outer s, or in no orbital, as between the atoms. At the Fermi level it is so large that the named shells are a poor description. Most metals' empty p shells aren't projected on, so their neighbours' counts and shares take in part of that weight.", "The remaining notes are on the crystal's structure and ground state.", "The crystal's relaxation began in space group P2/m with 13 atoms in the primitive cell, and ended within 0.03 Å of the higher symmetry of space group Cmmm."]}, "run_times": {"this_property": ["Our DFT code, r²SCAN single point with density of states (13 atoms, 225 k-points, 1,530-point k-mesh for the density of states): 2.2 min on 16 vCPUs (Intel Xeon)."]}}